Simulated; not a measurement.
{"formula": "CoBO3", "space_group": "R-3c", "property": "point defect", "of": {"defect": "N on O's site"}, "method": {"name": "r²SCAN supercell at one k-point, searched from several starting structures in PBEsol, corrected for its size, and set against HSE06's band edges", "program": "VASP 6.6.1, with our DFT code for the band edges and the permittivity, and pydefect 0.10.1 for the correction", "known_error": "Twenty-four acceptors' levels were 0.26 eV from measured ones on average, and mostly too deep; formation energies were 0.5 eV off for Schottky and Frenkel pairs, nearly all in halides, and a like calculation of neutral oxygen vacancies was 0.8 eV off."}, "notes": ["Charges from +1 to −1 were calculated, in a supercell of 110 atoms whose images lie 9.5 Å apart. There, at one mean-value k-point, away from Γ, VASP relaxed eight defect structures with PBEsol, and then, with r²SCAN, the best at each charge that the defect held. A relaxation stops, often at its first step in the second functional, once it is predicted to gain under 4 meV more in the first or 8 meV in the second, and that gain is counted. One that runs out of steps may have up to 50 meV left. The size correction (after Kumagai and Oba) uses a static permittivity of 8.8.", "The remaining notes are on the crystal's structure and ground state.", "The gap in r²SCAN is typically 20 to 30% too narrow, by our tests."], "caution": "Some of these results are doubtful; see the notes after them.", "structure": {"cell": {"a": 4.448, "c": 13.652}, "sites": [["Co", "6b", 0, 0, 0], ["B", "6a", 0, 0, 0.25], ["O", "18e", 0.3086, 0, 0.25]], "relaxed_in": "r²SCAN", "starting_structure": "a calculated one from the Open Quantum Materials Database"}, "values": {"host_band_gap_eV": 3.27, "stable_charges": [1, 0, -1], "transition_levels": [{"charges": "+1/0", "above_valence_band_eV": 1.08, "below_conduction_band_eV": 2.18}, {"charges": "0/-1", "above_valence_band_eV": 2.76, "below_conduction_band_eV": 0.5}], "formation_energy_with_fermi_level_at_valence_band_top_eV": {"+1": 2.66, "0": 3.74, "-1": 6.51}, "formation_energy_with_fermi_level_in_mid_gap_eV": 3.74, "growth_for_these_energies": {"chemical_potentials_from_elements_at_0_K_eV": {"N": -1.03, "O": -0.78}, "in_equilibrium_with": ["the phases into which the crystal would decompose, in its place", "N₂ gas at 1000 K and 1 bar", "solid Co₂O₃ (structure by analogy)", "solid Co₃O₄ from the Materials Project"]}, "unpaired_electrons": {"+1": 0, "0": 1, "-1": 0}, "capture_of_a_carrier": {"charge_before": -1, "captures": "hole", "zero_phonon_line_eV": 2.76, "relaxation_energy_eV": 0.24, "mean_phonon_energy_meV": 122, "huang_rhys_factor": 1.9, "classical_barrier_to_nonradiative_capture_eV": 6.74, "emission_peak_if_radiative_eV": 2.53, "emission_width_at_300_K_eV": 0.4}}, "ground_state": {"method": "r²SCAN", "program": "our DFT code", "energy_above_hull_meV_per_atom": 42, "magnetic_order": "none"}, "notes_on_the_results": {"notes": ["Aligned by the mean electrostatic potential, HSE06's valence-band top lies 1.38 eV below r²SCAN's, and its conduction-band bottom 0.75 eV above r²SCAN's, whose gap is 1.14 eV with the supercell's settings. Unless it is said below, a deep level stays put while those edges move, so its depth changes by that edge's shift.", "At a charge of −1, it has 1 B at 1.39 Å and 2 Co at 1.86 Å, where O had 1 B at 1.37 Å and 2 Co at 1.92 Å. At a charge of 0, with one unpaired electron and 59% of the atoms' spin on one N, it has 1 B at 1.46 Å and 2 Co at 1.85 Å, where O had 1 B at 1.37 Å and 2 Co at 1.92 Å. At a charge of +1, it has 1 B at 1.48 Å and 2 Co at 1.82 Å, where O had 1 B at 1.37 Å and 2 Co at 1.92 Å.", "By these energies the crystal can't form from O₂ at 1000 K and 1 bar (−1.10 eV for O), so, of the growths that its competing phases allow, the one that needs the least of that gas is taken, whether or not it is the best. These energies put the crystal 42 meV per atom above its competing phases of other formulas, so it is taken as level with them, which narrows the chemical potentials' range or fixes them.", "At a charge of −1 the defect can capture a hole from the valence-band top, which frees 2.76 eV. The atoms then move, by 0.6 amu^½ Å in mass-weighted distance, and give 0.24 eV to phonons, so the emission peaks at 2.53 eV. Of that relaxation, 0.06 eV is the correction for the cell's size, mostly for the ions' polarisation beyond it. The motion and its forces are only those within the cell. By the forces that set off that motion, the phonons' mean energy is 122 meV, and so the Huang–Rhys factor is 1.9. That makes the band 0.40 eV wide at half its height in the cold, and 0.40 eV at 300 K. The two states' parabolas cross 6.7 eV up, which is the classical barrier to capture without light. Any error in HSE06's gap passes into these energies. Stiff modes rule the phonons' mean energy, so the Huang–Rhys factor is a lower bound. In our tests in GaN, this method's emission peaks were 0.15 to 0.9 eV too low.", "Not every starting structure settled in the search for a distortion that traps a hole at a charge of −1, so a lower state at a charge of 0 may have been missed.", "The level (+1/0) lies inside r²SCAN's own valence band, and would leave the gap if it moved with that edge to HSE06's. The level (0/−1) lies inside r²SCAN's own conduction band, and would leave the gap if it moved with that edge to HSE06's. Only the nearest neighbours are listed, so longer bonds may be left out. The host's Co may turn high-spin beside a defect, which wasn't sought, so lower states may have been missed. HSE06 may make the gap of a non-magnetic compound of Co far too wide, as it does pyrite's by over 1 eV, so levels may lie nearer one edge or both than is given. The edges' error also passes into the formation energies of charged states, and of those with a shallow or localised carrier."]}, "run_times": {"this_property": ["Our DFT code, r²SCAN single point (10 atoms, 100 k-points): 5 s on 4 vCPUs (Intel Xeon).", "Our DFT code, HSE06 single point with band energies (10 atoms, 200 k-points, bands at 2 k-points): 50 s on 16 vCPUs (Intel Xeon).", "Our DFT code, r²SCAN single point with band energies (10 atoms, 245 k-points, bands at 4 k-points): 5 s on 4 vCPUs (Intel Xeon).", "Our DFT code, r²SCAN DFPT Γ-point phonons, permittivity and Born charges with their ground state (10 atoms, 320 k-points, further k-points of its own for the field's response): 26 s on 16 vCPUs (Intel Xeon).", "pydefect, finite-size charge corrections, 9 runs: 2 to 3 s each on 4 vCPUs (AMD EPYC), summing to 26 s.", "Its runs, timed or not, include those on the perfect crystal, and any on an element, but not those behind its hull of competing phases."]}}